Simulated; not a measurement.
{"formula": "CaPt(BO3)2", "space_group": "R-3", "property": "lattice thermal conductivity", "of": {"temperature_K": 300}, "method": {"name": "the phonons' Boltzmann equation with three-phonon, four-phonon and isotope scattering, and wave-like tunnelling between branches, on forces from r²SCAN", "program": "The DFT code, phono3py 4.13 and FourPhonon 1.3, with our own scripts for the force constants", "known_error": "In our test of r²SCAN near 300 K on 44 crystals that are bonded in three dimensions, it lay typically 13% above single crystals' measured values and 50% above polycrystals', and one in ten was off by a factor of 2."}, "notes": ["The conductivity is a mean over directions, for the perfect lattice as it is at 0 K, whether or not that survives to this temperature.", "The force constants were fitted to the forces in 142 randomly displaced supercells, with Born charges found by perturbation theory with r²SCAN.", "The strongest bonds set the cubic forces' share, which says little of a loosely held atom.", "The carriers' medians are weighted by the heat that each mode carries, and that of the free path needn't be the product of the other two. These medians follow whichever modes still carry the heat, so more scattering can raise them.", "The carriers' speed along a direction is only its part that way, and the figures that name no direction are of the mean.", "Branches are counted from the lowest at each wavevector.", "The phonons' mesh has 1,089 wavevectors, and a listed mode's share of the heat is that of all its equivalent wavevectors together. The modes nearest Γ also stand for the longer waves that the mesh misses, so their shares, and those of the lowest frequencies, depend on the mesh.", "Tunnelling between branches is in the conductivity, and is left out of the shares of the heat and of the medians.", "The grains' walls are taken to scatter every phonon. The values by axis within one grain include tunnelling.", "The crystal is taken as perfectly ordered, and any mixing of its elements on one kind of site, as in a solid solution, would usually lower the conductivity, and greatly if their masses differ widely.", "Wavevectors q are in the reciprocal axes of the conventional cell.", "The values leave out spin–orbit coupling.", "The remaining notes are on the crystal's structure and ground state.", "In our tests on compounds of Rh, Ir, Pd, Pt or Au with oxygen or a halogen, the gap in r²SCAN was typically 30 to 50% narrower than HSE06's, which may itself be too wide."], "values": {"conductivity_W_per_m_K": 15, "conductivity_by_axis_W_per_m_K": {"a": 18, "b": 18, "c": 7.7}, "isotopically_pure_conductivity_W_per_m_K": 15, "conductivity_in_100_nm_grains_W_per_m_K": 8.6, "conductivity_by_axis_within_one_100_nm_grain_W_per_m_K": {"a": 11, "b": 11, "c": 4.0}, "frequency_below_which_heat_is_carried_in_100_nm_grains_cm-1": {"50%": 100, "90%": 208}, "percent_of_heat_by_the_lowest_three_branches_in_100_nm_grains": 82, "lattice_thermal_diffusivity_mm2_per_s": 6.1, "isochoric_heat_capacity_MJ_per_m3_K": 2.41, "heat_carriers": {"median_free_path_nm": 63, "median_speed_km_per_s": 3.3, "median_lifetime_ps": 16, "percent_of_heat_capacity_that_carries_half_the_heat": 1.5}, "heat_carriers_along_the_best_direction": {"median_speed_km_per_s": 2.7, "median_lifetime_ps": 16, "percent_of_heat_capacity_that_carries_half_the_heat": 1.0}, "heat_carriers_along_the_worst_direction": {"median_speed_km_per_s": 2.2, "median_lifetime_ps": 23, "percent_of_heat_capacity_that_carries_half_the_heat": 0.41}, "frequency_below_which_heat_is_carried_cm-1": {"50%": 83, "90%": 168}, "percent_of_heat_by_frequency_cm-1": {"0 to 50": 19, "50 to 75": 23, "75 to 100": 21, "100 to 125": 12, "125 to 150": 11, "150 to 175": 4, "175 to 200": 2, "200 to 225": 2, "over 225": 5}, "percent_of_heat_by_branch": {"1": 20, "2": 34, "3": 35, "4": 2, "5": 2, "6": 2, "7 to 30": 6}, "modes_that_carry_the_most_heat": [{"branch": 3, "at": "q = (1/11, 0, 0)", "equivalent_wavevectors": 6, "frequency_cm-1": 52, "speed_km_per_s": 7.0, "lifetime_ps": 39, "percent_of_heat": 5.1}, {"branch": 2, "at": "q = (1/11, 0, 0)", "equivalent_wavevectors": 6, "frequency_cm-1": 30, "speed_km_per_s": 4.3, "lifetime_ps": 76, "percent_of_heat": 3.8}, {"branch": 2, "at": "q = (1/11, 0, 1/3)", "equivalent_wavevectors": 6, "frequency_cm-1": 31, "speed_km_per_s": 3.2, "lifetime_ps": 110, "percent_of_heat": 2.6}, {"branch": 3, "at": "q = (0, 0, 1/3)", "equivalent_wavevectors": 2, "frequency_cm-1": 35, "speed_km_per_s": 5.0, "lifetime_ps": 96, "percent_of_heat": 2.2}, {"branch": 1, "at": "q = (0, 1/11, 1/3)", "equivalent_wavevectors": 6, "frequency_cm-1": 33, "speed_km_per_s": 3.4, "lifetime_ps": 72, "percent_of_heat": 2.0}, {"branch": 1, "at": "q = (1/11, 0, 1/3)", "equivalent_wavevectors": 6, "frequency_cm-1": 28, "speed_km_per_s": 3.1, "lifetime_ps": 87, "percent_of_heat": 1.9}, {"branch": 3, "at": "q = (0, 1/11, 1/3)", "equivalent_wavevectors": 6, "frequency_cm-1": 58, "speed_km_per_s": 5.8, "lifetime_ps": 22, "percent_of_heat": 1.7}, {"branch": 3, "at": "q = (1/11, 1/11, 0)", "equivalent_wavevectors": 6, "frequency_cm-1": 88, "speed_km_per_s": 6.4, "lifetime_ps": 20, "percent_of_heat": 1.7}], "heat_capacity_weighted_anharmonic_linewidth_percent_of_frequency": 1.0, "cubic_forces_at_classical_thermal_displacements_percent_of_harmonic": 13, "four_phonon_percent_of_heat_carrying_phonons_scattering": 4, "tunnelling_percent_of_conductivity": 2}, "structure": {"cell": {"a": 4.793, "c": 16.033}, "sites": [["Ca", "3a", 0, 0, 0], ["Pt", "3b", 0, 0, 0.5], ["B", "6c", 0, 0, 0.2349], ["O", "18f", 0.0266, 0.2989, 0.2397]], "relaxed_in": "r²SCAN", "starting_structure": "a calculated one, made by putting other elements into a structure from the Materials Project or the Crystallography Open Database and relaxing it with the learned potential PET-OMat"}, "ground_state": {"method": "r²SCAN", "program": "dft", "energy_above_hull_meV_per_atom": 10, "magnetic_order": "none"}, "notes_on_the_results": {"notes": ["The conductivity would be 5% higher without four-phonon scattering, and 1% lower in the relaxation-time approximation.", "Our own correction for the longest sound waves, which phono3py's mesh samples poorly, gives 10% of the conductivity.", "By the fitted force constants, the lowest optical mode at Γ is 180 cm⁻¹, with 66% of its kinetic energy on Ca and 27% on O; and the lowest mode of the waves that double the cell, at q = (0, 0, 3/2), is 72 cm⁻¹, moving the atoms mostly perpendicular to c, with 65% of its kinetic energy on Pt and 29% on O. A mode can be low because its atoms are heavy, so these shares needn't show which atom is held most loosely.", "A separate calculation of its harmonic spectrum, by frozen waves, found no imaginary mode at its own wavevectors."]}, "run_times": {"this_property": ["Drawing of randomly displaced supercells: 2 s on 4 vCPUs (AMD EPYC).", "r²SCAN single point, 140 runs: from 7 s (30 atoms, 6 k-points) to 22 s (50 atoms, 2×2×2 k-mesh) on 4 vCPUs (AMD EPYC), summing to 31 min.", "r²SCAN single point, 6 runs (50 atoms, 12 k-points): 6 to 8 s each on 16 vCPUs (AMD EPYC), summing to 44 s.", "r²SCAN DFPT permittivity and Born charges with their ground state (10 atoms, 196 k-points, further k-points of its own for the field's response): 7 s on 16 vCPUs (AMD EPYC).", "phono3py and FourPhonon, phonon Boltzmann transport with three-phonon scattering and randomly sampled four-phonon processes, after a fit of force constants to given forces (10 atoms, 1,089 three-phonon q-points): 4.1 min on 16 vCPUs (AMD EPYC).", "Together these used 3.4 vCPU-hours."]}}